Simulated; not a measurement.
{"formula": "TiO2", "space_group": "P2_1/c", "property": "Raman spectrum", "method": {"name": "harmonic modes at Γ, from force constants, Born charges and Raman tensors by perturbation theory in r²SCAN, with Placzek's formula for a powder's areas at 532 nm and 300 K, off resonance", "program": "The DFT code, with our own scripts for the modes, their symmetries and their areas", "known_error": "In our tests on 40 insulators, half of 110 measured Raman lines were met within 1.4%, and nine in ten within 7%; the line of largest area was the one that is measured strongest in 8 of 10 crystals (whose spectra we took from memory), and no efficiency was set against a measured one."}, "notes": ["Strongest means of largest area. Widths aren't calculated, and a narrow line may stand taller.", "Only a few kinds of bond are examined in naming a mode's motion, so it may also stretch others.", "The remaining notes are on the crystal's structure and ground state.", "The gap in r²SCAN is typically 20 to 30% too narrow, by our tests."], "caution": "Some of these results are doubtful; see the notes after them.", "structure": {"cell": {"a": 4.804, "b": 4.866, "c": 5.04, "beta": 99.87}, "sites": [["Ti", "4e", 0.223, 0.0545, 0.2855], ["O", "4e", 0.0537, 0.742, 0.5366], ["O", "4e", 0.4365, 0.1777, 0.6477]], "relaxed_in": "r²SCAN", "starting_structure": "a calculated one from the Materials Project"}, "values": {"lines_allowed_by_symmetry": 18, "strongest_line_cm-1": 239, "strongest_line_percent_of_area": 20, "strongest_line_efficiency_1e-9_per_cm_per_sr": 1200, "total_efficiency_1e-9_per_cm_per_sr": 6300, "lines": [{"frequency_cm-1": 133, "symmetry": "Ag", "area_percent_of_strongest": 80, "kinetic_energy_and_motion": "O 90%"}, {"frequency_cm-1": 184, "symmetry": "Bg", "area_percent_of_strongest": 31, "kinetic_energy_and_motion": "Ti 97%"}, {"frequency_cm-1": 219, "symmetry": "Ag", "area_percent_of_strongest": 83, "kinetic_energy_and_motion": "Ti 65%, O 35%"}, {"frequency_cm-1": 239, "symmetry": "Ag", "area_percent_of_strongest": 100, "kinetic_energy_and_motion": "Ti 80%, O 20%"}, {"frequency_cm-1": 298, "symmetry": "Ag", "area_percent_of_strongest": 3, "kinetic_energy_and_motion": "O 51%, Ti 49%"}, {"frequency_cm-1": 310, "symmetry": "Bg", "area_percent_of_strongest": 2, "kinetic_energy_and_motion": "Ti 94%"}, {"frequency_cm-1": 334, "symmetry": "Ag", "area_percent_of_strongest": 14, "kinetic_energy_and_motion": "O 86%"}, {"frequency_cm-1": 368, "symmetry": "Bg", "area_percent_of_strongest": "<1", "kinetic_energy_and_motion": "O 96%"}, {"frequency_cm-1": 398, "symmetry": "Bg", "area_percent_of_strongest": 34, "kinetic_energy_and_motion": "O 69%, Ti 31%"}, {"frequency_cm-1": 440, "symmetry": "Bg", "area_percent_of_strongest": 11, "kinetic_energy_and_motion": "Ti 59%, O 41%"}, {"frequency_cm-1": 480, "symmetry": "Ag", "area_percent_of_strongest": 23, "kinetic_energy_and_motion": "O 62%, Ti 38%"}, {"frequency_cm-1": 502, "symmetry": "Ag", "area_percent_of_strongest": 18, "kinetic_energy_and_motion": "O 67%, Ti 33%"}, {"frequency_cm-1": 528, "symmetry": "Bg", "area_percent_of_strongest": 6, "kinetic_energy_and_motion": "O 100%"}, {"frequency_cm-1": 586, "symmetry": "Bg", "area_percent_of_strongest": 3, "kinetic_energy_and_motion": "O 88%"}, {"frequency_cm-1": 587, "symmetry": "Ag", "area_percent_of_strongest": 15, "kinetic_energy_and_motion": "O 96%; stretches Ti–O"}, {"frequency_cm-1": 645, "symmetry": "Bg", "area_percent_of_strongest": 18, "kinetic_energy_and_motion": "O 100%; stretches Ti–O"}, {"frequency_cm-1": 680, "symmetry": "Ag", "area_percent_of_strongest": 60, "kinetic_energy_and_motion": "O 91%; stretches Ti–O"}, {"frequency_cm-1": 795, "symmetry": "Bg", "area_percent_of_strongest": 8, "kinetic_energy_and_motion": "O 97%; stretches Ti–O"}], "optical_modes_by_where_symmetry_allows_them": {"Raman": "9Ag + 9Bg", "infrared": "8Au + 7Bu"}, "mean_electronic_permittivity": 6.89}, "measured": ["Measured on TiO2 (rutile, P42/mnm): electronic permittivity 7.3 (square of refractive index).", "Measured on TiO2 (rutile, P42/mnm): electronic permittivity 7.37 (weighted mean over directions)."], "ground_state": {"method": "r²SCAN", "program": "dft", "energy_above_hull_meV_per_atom": 41, "magnetic_order": "none"}, "notes_on_the_results": {"notes": ["The line at 219 cm⁻¹ is 83% as strong as the strongest, so a small error could make them change places.", "In the vibration at 239 cm⁻¹, with the largest move of an atom taken as 0.1 Å, the first-order changes of length include −0.06 to +0.09 Å for Ti–O (1.86 to 2.22 Å long, and changing most at 1.99).", "For the three strongest lines, the sites with at least 15% of the kinetic energy are: Ti (80%) in the Ag line at 239 cm⁻¹; Ti (65%), O1 (18%) and O2 (17%) in the Ag line at 219 cm⁻¹; O2 (77%) in the Ag line at 133 cm⁻¹. An element's sites are numbered in the structure's order.", "With a least direct gap of only 2.77 eV in r²SCAN, the Raman strengths are rough, and in our test a gap of 1.2 eV gave ZnO the wrong strongest line. They grow fast as a gap narrows, so any error in the gap shows in them, and a laser of 2.33 eV that is near the real gap, or above it, gives other strengths, by resonance.", "A separate calculation of its harmonic spectrum, by frozen waves, found no imaginary mode at its own wavevectors.", "The remaining notes are on the crystal's structure and ground state.", "The crystal lies 41 meV per atom above another structure of this formula, a measured one (COD 7206075) in space group I4_1/amd.", "Another structure of this formula, a measured one (COD 9001681) in space group P4_2/mnm, lies 27 meV per atom below the crystal."]}, "run_times": {"this_property": ["r²SCAN DFPT Γ-point phonons, permittivity and Born charges with their ground state (12 atoms, 126 k-points, further k-points of its own for the field's response): 22 s on 16 vCPUs (AMD EPYC).", "r²SCAN DFPT Raman tensors and χ⁽²⁾ with their ground state (12 atoms, 5×5×5 k-mesh, further k-points of its own for the field's response): 48 s on 16 vCPUs (AMD EPYC).", "Together these used 19 vCPU-minutes."]}}